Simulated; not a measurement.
{"formula": "Ba2CrTaO6", "space_group": "P6_3/mmc", "property": "a calculation that gave no result", "of": {"calculation": "the electrons' response", "settings": {"functional": "hse06"}}, "method": {"name": "the electrons' response in HSE06, for the crystal as relaxed in r²SCAN+U (U = 1 eV on Cr)", "program": "dft"}, "notes": ["The remaining notes are on the crystal's structure and ground state.", "In our tests on oxides, the gap in r²SCAN with a U missed measured ones by 0.5 eV on average, and was about as often too wide as too narrow.", "r²SCAN+U can choose the wrong magnetic order, or give one to a crystal that really has none."], "structure": {"cell": {"a": 5.749, "c": 18.85}, "sites": [["Ba", "2a", 0, 0, 0], ["Ba", "2c", "1/3", "2/3", 0.25], ["Ba", "4f", "1/3", "2/3", 0.6416], ["Cr", "4e", 0, 0, 0.1829], ["Ta", "4f", "1/3", "2/3", 0.064], ["O", "6g", 0.5, 0, 0], ["O", "6h", 0.8496, 0.6992, 0.25], ["O", "12k", 0.1699, 0.3398, 0.1209]], "relaxed_in": "r²SCAN+U (U = 1 eV on Cr)", "starting_structure": "a calculated one from the Materials Project"}, "ground_state": {"method": "r²SCAN+U", "program": "dft", "energy_above_hull_meV_per_atom": 0, "magnetic_order": "antiferromagnetic"}, "notes_on_the_results": {"notes": ["It was stopped before it finished."]}, "run_times": {"this_calculation": ["HSE06 single point (80 atoms, 6 k-points, spin-polarised): 2.4 min on 16 vCPUs (AMD EPYC).", "HSE06 DFPT permittivity and Born charges with their ground state, unfinished (80 atoms, 6 k-points, spin-polarised): 10 h on 32 vCPUs (AMD EPYC).", "Together these used 321 vCPU-hours."]}}